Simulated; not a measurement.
{"formula": "MgGeO3", "space_group": "C2/c", "property": "refractive index and optical absorption", "method": {"name": "r²SCAN by independent particles, moved to HSE06's gap, without excitons, local fields, phonons or spin–orbit coupling", "program": "dft", "known_error": "In our tests on 54 crystals with direct gaps over 1.2 eV, it missed the refractive index measured below the gap by 3% on average, while Abbe numbers were about a quarter too high, and absorption near the edge was often only half the measured."}, "notes": ["The remaining notes are on the crystal's structure and ground state.", "The gap in r²SCAN is typically 20 to 30% too narrow, by our tests."], "values": {"refractive_index_at_long_wavelengths": 1.75, "electronic_permittivity": 3.05, "refractive_index_at_589_nm": 1.77, "refractive_index_at_589_nm_by_polarisation": {"at 39° from c": 1.76, "along b": 1.76, "at 50° from a": 1.78}, "birefringence_at_long_wavelengths": 0.021, "birefringence_at_589_nm": 0.02, "abbe_number": 50, "onset_of_direct_absorption_at_1_per_μm_eV": 4.82, "onset_above_band_gap_eV": 0.23, "onset_of_direct_absorption_at_10_per_μm_eV": 5.91, "direct_absorption_at_589_nm_per_μm": 0, "efficiency_of_an_ideal_solar_cell_0.5_μm_thick_by_direct_absorption_percent": 0.0}, "measured": ["Measured on MgGeO3 (phase not stated): refractive index 1.755 (at 589 nm, middle principal value).", "Measured on MgGeO3 (phase not stated): refractive index 1.759 (at 589 nm, greatest principal value).", "Measured on MgGeO3 (phase not stated): refractive index 1.741 (at 589 nm, least principal value)."], "structure": {"cell": {"a": 9.603, "b": 8.932, "c": 5.162, "beta": 100.84}, "sites": [["Mg", "4e", 0, 0.0925, 0.25], ["Mg", "4e", 0, 0.7304, 0.25], ["Ge", "8f", 0.1997, 0.4052, 0.29], ["O", "8f", 0.116, 0.0904, 0.6309], ["O", "8f", 0.1172, 0.2566, 0.1182], ["O", "8f", 0.1389, 0.4302, 0.5982]], "relaxed_in": "r²SCAN", "starting_structure": "a measured one from the Crystallography Open Database"}, "ground_state": {"method": "r²SCAN", "program": "dft", "energy_above_hull_meV_per_atom": 0, "magnetic_order": "none"}, "notes_on_the_results": {"notes": ["Every transition is moved up by 1.14 eV, which makes the least direct gap 4.73 eV, as in HSE06. The band gap in HSE06 is 4.59 eV, and without phonons nothing is absorbed between the two.", "The transition across r²SCAN's least direct gap, at Γ, is allowed: its Kane energy 2|p|²/m is 1.4 eV, as a mean over polarisations.", "Some polarisation reaches 1 per μm at 4.74 eV, and at 5.44 eV all of them do, a spread of 0.70 eV.", "The onsets share the error of HSE06's gap. In our tests on crystals other than halides to which it gave 4 to 6 eV, HSE06 missed 14 measured band gaps by 0.4 eV on average, nearly always too narrow, and 28 edges of absorption by as much, either way."]}, "run_times": {"this_property": ["HSE06 single point with band energies (20 atoms, 30 k-points, bands at 1 k-point): 75 s on 16 vCPUs (AMD EPYC).", "r²SCAN single point with independent-particle optics, 2 runs (20 atoms, 90 k-points): 28 s (1 k-point for the optics, 32 empty bands) and 8.9 min (52 empty bands) on 4 vCPUs.", "Together these used 58 vCPU-minutes."]}}